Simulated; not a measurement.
{"formula": "La8Bi4SbTe3", "space_group": "R-3m", "property": "surface energy and work function", "of": {"face": "(0 0 0 1)", "terminations": ["half a plane of La, with 4 Bi at 1.88 Å beneath it as cut", "half a plane of La, with SbTe3 at 1.89 Å beneath it as cut"]}, "method": {"name": "r²SCAN+rVV10 on a slab", "program": "dft", "known_error": "In our r²SCAN tests, work functions were 0.2 eV too low on average and up to 0.7 (37 faces of 16 crystals), and five elements' mean surface energies within 21% of measurement; compounds' are untested."}, "notes": ["The surface stress is rough: in our test on one face of a metal, it went from 0.8 to 1.9 N/m with the mesh and the thickness.", "The cut leaves half of one plane on each side, and a face that ends in a whole plane can have very different values.", "The cut breaks 8.0 La–Bi (3.27 to 3.30 Å), 6.7 La–Te (3.29 Å) and 1.3 La–Sb (3.25 Å) bonds per nm², for the two new faces together.", "The slab's two sides differ, so its energy and stress are their means, and any pair of numbers is in the order of the terminations.", "The slab is bare and stoichiometric. A learned potential (PET-OMat) chose its cut and starting positions, from which r²SCAN+rVV10 relaxed it, with its middle held. A reconstruction may have been missed, and no other thickness was tried.", "The values leave out spin–orbit coupling."], "structure": {"cell": {"a": 9.277, "c": 22.65}, "sites": [["La", "6c", 0, 0, 0.251], ["La", "18h", 0.1649, 0.8351, 0.5833], ["Bi", "3a", 0, 0, 0], ["Bi", "9e", 0.5, 0, 0], ["Sb", "3b", 0, 0, 0.5], ["Te", "9d", 0.5, 0, 0.5]], "relaxed_in": "r²SCAN+rVV10", "starting_structure": "a calculated one from the Alexandria database", "slab": {"atoms": 32, "thickness_A": 15.1, "surface_cell": {"a": 9.28, "b": 9.28, "gamma": 120.0}}}, "values": {"mean_surface_energy_J_per_m2": 1.3, "work_function_eV": [1.8, 2.27], "mean_tensile_surface_stress_averaged_over_directions_N_per_m": 0.0, "outer_atoms_move_out_from_slab_middle_A": [{"La": -0.4}, {"La": -0.44}]}, "ground_state": {"method": "r²SCAN+rVV10", "program": "dft", "energy_above_hull_meV_per_atom": 4, "magnetic_order": "none"}, "run_times": {"this_property": ["The learned potential PET-OMat, first guess at the structure, which DFT may not use (16 atoms): 12 s on 4 vCPUs (AMD EPYC).", "The learned potential PET-OMat, screening and relaxations of candidate slabs, 3 runs (at most 112 atoms): from 24 s (1 face) to 1.8 min (13 faces) on 16 vCPUs, summing to 2.8 min.", "r²SCAN+rVV10 relaxation in a fixed cell, 4 runs (32 atoms, 16 k-points, cell with vacuum): from 1.9 min (5 steps) to 2.7 min (6 steps) on 16 vCPUs (Intel Xeon), summing to 9.2 min.", "r²SCAN+rVV10 single point, 7 runs: from 34 s (16 atoms, 324 k-points) to 2.8 min (32 atoms, 36 k-points, cell with vacuum) on 16 vCPUs (Intel Xeon), summing to 13 min.", "Together these used 6.7 vCPU-hours.", "These runs were for 4 cuts of its faces together."]}}